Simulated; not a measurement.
{"formula": "Sc2Ti4Zn3N3", "space_group": "C2/c", "property": "Bader charges", "method": {"name": "r²SCAN, with Bader's analysis of the density", "program": "our DFT code", "known_error": "In our tests on over 100 crystals, our DFT code's and VASP's mean charges of an element differed by 0.01 e in the median, and by about 0.3 e at most, in perchlorates, where our DFT code's match a calculation with all the electrons."}, "notes": ["A Bader charge is not an oxidation state: in a salt it's usually smaller, and in an alloy it also counts how the atoms share the space.", "Our own script averages the atoms' charges, and gives any maximum of the density on a bond between two like atoms of a non-metal or metalloid to those atoms.", "Electrons between the atoms, as in an electride, count as an atom's unless the density has a maximum there."], "structure": {"cell": {"a": 9.149, "b": 5.288, "c": 13.816, "beta": 102.87}, "sites": [["Sc", "8f", 0.0461, 0.0813, 0.8948], ["Ti", "8f", 0.1093, 0.4105, 0.079], ["Ti", "8f", 0.2268, 0.419, 0.421], ["Zn", "4e", 0, 0.4397, 0.25], ["Zn", "8f", 0.2375, 0.1532, 0.2504], ["N", "4c", 0.25, 0.25, 0], ["N", "8f", 0.0835, 0.2505, 0.5001]], "relaxed_in": "r²SCAN", "starting_structure": "a calculated one from the Open Quantum Materials Database"}, "values": {"mean_charges_e": {"Sc": 1.6, "Ti": 1.42, "Zn": -1.04, "N": -1.92}, "mean_basin_volumes_Å3": {"Sc": 11.2, "Ti": 10.2, "Zn": 21.2, "N": 12.1}}, "ground_state": {"method": "r²SCAN", "program": "our DFT code", "energy_above_hull_meV_per_atom": 0, "magnetic_order": "none"}, "run_times": {"this_property": ["Our DFT code, r²SCAN single point with Bader charges (24 atoms, 300 k-points): 36 s on 16 vCPUs (AMD EPYC)."]}}